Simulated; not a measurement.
{"formula": "Hf4SiN3", "space_group": "P6_3/mmc", "property": "orbital make-up of the electronic states", "method": {"name": "r²SCAN, with Löwdin's projections of the states", "program": "our DFT code", "known_error": "In our tests on 61 crystals, our DFT code and VASP agreed within 0.05 eV on a centre and 1 point on a share nine times in ten, but another choice of orbitals often changes a share by 10 to 60% of itself, and typically moves a centre by 0.1 eV, or by 0.3 for an early metal's d and 0.7 for a metal's p."}, "notes": ["Our DFT code projects the states on free atoms' orbitals, made orthogonal by Löwdin's method, and our own script averages over energy, so counts and shares are approximate.", "A shell's centre is the mean energy of the middle 80% of its filled states, over all its element's atoms, and its marks are the means around their 10% and 90% points. Its count includes its share of the bonds, so a formally empty shell has one too.", "What a shell has below the lowest energy that is counted, as in the 2s bands of N, O and F, is left out, so its count can be short.", "Energies are from the Fermi level, and states are counted down to −12 eV. A shell may have gaps between its marks, so its centre is a mean and needn't be a level. Weight in a distant band can pull a mark far out, and the centre too.", "Densities of states are of both spins, and are converged to about 5%, except beside narrow peaks and in dips. Those at the Fermi level are averaged over about 0.1 eV, so beside a steep edge they take in its tail.", "The rest of the states lies in shells that aren't named, such as most elements' outer s, or in no orbital, as between the atoms. Most metals' empty p shells aren't projected on, so their neighbours' counts and shares take in part of that weight.", "These states are calculated without spin–orbit coupling, which would split Hf 5d."], "structure": {"cell": {"a": 3.202, "c": 23.754}, "sites": [["Hf", "4e", 0, 0, 0.1641], ["Hf", "4f", "1/3", "2/3", 0.0565], ["Si", "2c", "1/3", "2/3", 0.25], ["N", "2a", 0, 0, 0], ["N", "4f", "1/3", "2/3", 0.6089]], "relaxed_in": "r²SCAN", "starting_structure": "a calculated one from the Open Quantum Materials Database"}, "values": {"filled_shells": {"Hf 5d": {"electrons_per_atom": 2.6, "centre_eV": -4.22, "lower_mark_eV": -7.6, "upper_mark_eV": -0.7}, "Si 3p": {"electrons_per_atom": 2.8, "centre_eV": -3.59, "lower_mark_eV": -7.0, "upper_mark_eV": -1.4}, "N 2p": {"electrons_per_atom": 4.1, "centre_eV": -6.04, "lower_mark_eV": -7.7, "upper_mark_eV": -4.3}}, "states_at_the_fermi_level_per_eV_per_atom": 0.35, "mean_states_per_eV_per_atom_in_ranges_from_the_fermi_level": {"−1.5 to 0 eV": 0.25, "−0.3 to 0 eV": 0.33, "0 to 0.3 eV": 0.38, "0 to 1.5 eV": 0.43}, "shares_at_the_fermi_level_percent": {"Hf 5d": 69, "Si 3p": 13, "N 2p": 12, "the rest": 6}, "states_at_the_fermi_level_per_eV_per_atom_of_its_element": {"Hf 5d": 0.49, "Si 3p": 0.37, "N 2p": 0.11}}, "ground_state": {"method": "r²SCAN", "program": "our DFT code", "energy_above_hull_meV_per_atom": 126, "magnetic_order": "none"}, "notes_on_the_results": {"notes": ["Within 1.5 eV of the Fermi level the density of states, per eV and atom and averaged over about 0.1 eV, is highest (0.52) at +0.60 eV. Within 1.5 eV of the Fermi level it is lowest (0.17) at −0.45 eV."]}, "run_times": {"this_property": ["Our DFT code, r²SCAN single point with density of states (16 atoms, 507 k-points, 1,728-point k-mesh for the density of states): 35 s on 16 vCPUs (AMD EPYC)."]}}